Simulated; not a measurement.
{"formula": "Sr5(PO4)3F", "space_group": "P6_3/m", "property": "large polarons", "method": {"name": "r²SCAN, by Fröhlich's model and Feynman's solution of it, from the band masses, the Born charges and the vibrations at Γ", "program": "dft", "known_error": "In our tests on six simple semiconductors and halides, the electrons' coupling lay within 20% of the value that follows from measurements in five (listed by Devreese, arXiv:cond-mat/0004497) and was half of it in CuCl (whose measured phonon we took from memory), and holes, edges of d or f bands and compounds of Pb, Bi or Po weren't tested."}, "notes": ["Masses are in electron masses, at the polar phonons' energy from each band edge, and α is the Fröhlich coupling. The model leaves out short-range forces, which can trap a carrier whatever its α.", "Here k is in the reciprocal vectors of the cell that is given.", "The remaining notes are on the crystal's structure and ground state.", "The gap in r²SCAN is typically 20 to 30% too narrow, by our tests."], "values": {"electron_frohlich_coupling": 3.38, "electron_polaron_binding_meV": 162, "electron_polaron_mass_m_e": 1.0, "hole_frohlich_coupling": null, "hole_polaron_binding_meV": null, "hole_polaron_mass_m_e": null, "mean_longitudinal_polar_phonon_meV": 46}, "structure": {"cell": {"a": 9.725, "c": 7.299}, "sites": [["Sr", "4f", "1/3", "2/3", -0.0003], ["Sr", "6h", 0.0143, 0.2545, 0.25], ["P", "6h", 0.4001, 0.3679, 0.25], ["O", "6h", 0.1494, 0.6688, 0.25], ["O", "6h", 0.5362, 0.1197, 0.25], ["O", "12i", 0.0845, 0.3448, 0.5789], ["F", "2a", 0, 0, 0.25]], "relaxed_in": "r²SCAN", "starting_structure": "a measured one from the Crystallography Open Database"}, "ground_state": {"method": "r²SCAN", "program": "dft", "energy_above_hull_meV_per_atom": 0, "magnetic_order": "none"}, "notes_on_the_results": {"notes": ["ε∞ is 2.69 and ε₀ is 9.20, and 1/ε∞ − 1/ε₀, as a mean over directions, is 0.263. The longitudinal polar modes that screen most lie between 23 and 137 meV. One mean stands for them only roughly.", "Electrons, at Γ: the conductivity mass is 0.49, and α uses ⟨√m⟩² = 0.49. Summed over the polar modes, α is 3.38, and with a mean phonon of 46 meV the length √(ħ/2mω) is 13.1 Å. The polaron is bound by 162 meV, and its mass is 1.0.", "Holes, at a point near k = (0.2, 0.07, 0): the conductivity mass is 9.9, and α uses ⟨√m⟩² = 12, over 2 bands. Summed over the polar modes, α is 16.79, and with a mean phonon of 46 meV the length √(ħ/2mω) is 2.6 Å. The polaron is bound by 1500 meV, and its mass is 19000. With the band's anisotropy, the coupling adds to the polaron's mass, to first order, as α = 22.55 would in a round band. The bands' mixing, which is left out, would make the polaron heavier. By direction and band, the masses run from about 3.7 to 92 or more, so one mass stands for them only roughly. The polaron's binding and mass are unsure, since so strongly coupled a carrier may well trap itself and hop, which a large polaron's model doesn't describe. None of these numbers for the holes counts as a value, since in some directions their band turns back short of the energy at which its mass is fitted, so that the fitted masses jump from one direction to the next.", "Each band within 0.12 eV of an edge is calculated out to 0.4 Å⁻¹ from it, and interpolated smoothly between the calculated directions. The conductivity mass is from the carriers' mean squared speed in those bands, by Boltzmann's weights. Their kT is set to two fifths of the phonons' energy, so that a parabolic band's current would be carried at that energy.", "For the coupling and the range of masses, a band is taken as a parabola in each direction, which understates α and the polaron's mass where it flattens further out. Where it doesn't reach the phonons' energy, the parabola is fitted where it comes nearest to that, and is rough. In the coupling, a split-off band counts by its Boltzmann factor at 300 K, or is left out if it's over 0.04 eV away and flat in some direction. A polaron's mass is the conductivity mass times the factor that Feynman's whole solution gives for the ellipsoid that best fits its band."]}, "run_times": {"this_property": ["r²SCAN DFPT Γ-point phonons, permittivity and Born charges with their ground state (42 atoms, 36 k-points, further k-points of its own for the field's response): 3.2 min on 16 vCPUs (AMD EPYC).", "r²SCAN single point with band energies, 2 runs (42 atoms, 36 k-points): 30 s (bands at 49 k-points) and 53 s (bands at 197 k-points) on 16 vCPUs (AMD EPYC).", "r²SCAN single point with band energies (42 atoms, 36 k-points, bands at 1 k-point): 35 s on 4 vCPUs (AMD EPYC).", "Together these used 76 vCPU-minutes."]}}